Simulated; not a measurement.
{"property": "adsorption energy", "adsorbate": "Hhfac", "adsorbate_name": "hexafluoroacetylacetone (enol)", "adsorbate_formula": "C5H2F6O2", "surface": "Mo(110), with half a layer of O in threefold hollows (2×1)", "series": ["Adsorption of the β-diketones on Mo(110), with half a layer of O in threefold hollows (2×1), changing the end groups", "Adsorption of Hhfac on metals with adsorbed O, changing the metal, with its usual cover of O", "Adsorption of Hhfac on the metals, nitrides and oxides that meet in selective deposition, changing the surface"], "definition": "The energy of the slab with one adsorbate, less those of the relaxed clean slab and the free adsorbate, so that a negative one means binding. It has no zero-point, thermal or spin–orbit term.", "method": "Plane-wave PAW DFT, with a dipole correction and Gaussian smearing of 0.2 eV, extrapolated to none. r²SCAN+rVV10 relaxed the slabs at a cutoff of 570 eV with a Γ-centred 3×3 mesh. rev-vdW-DF2 and vdW-DF2 each relaxed the lowest structure and its references again, with no search of its own (so a looser form may be lower in it) and with the slab scaled to its own lattice, at 510 eV (570 for vdW-DF2). The free adsorbate is in a box, at Γ with 0.01 eV of smearing, relaxed from a conformer that the learned potential OrbMol chose. The DFT code's cutoffs are the middle of a smooth edge, and its single points have its search for lower electronic states. The slab's runs have no spin.", "slab": "The slab was cut from the bulk crystal, with 4 atomic layers. The lowest 2 are held at the bulk's places. Its cell has 64 Mo and 8 O, and one adsorbate on one side, which is 0.89 per nm².", "search": "The learned potential PET-MAD with D3 and another learned potential proposed poses from 240 starts and 48 further moves. DFT took a few steps in 13 trials, and went on to relax 5. The search was for the whole molecule, and didn't look for its reactions, whose products may lie much lower. Starts were put in contact, so a barrier may lie between the gas and a structure here.", "known_errors": "This sort of face wasn't checked against measurements. On others r²SCAN+rVV10 mostly bound small adsorbates too strongly, with mean errors of 23% for atoms, radicals and CO on bare metals, 31% for other molecules there and 41% on bare conducting compounds. Against the RPA on its own structures, on Cu, Ru, Mo and TiN, r²SCAN+rVV10 bound molecules more strongly by 0.42 eV on average (44%, in 38 cases), and atoms and radicals by 0.45 eV (12%, in 17). rev-vdW-DF2 did so by 21% and 13%. In 70 random cases, two searches that were at least as thorough as this one differed by over 0.05 eV in five (by up to 1.2 eV, or about 50%), and in a sixth only one of them found a minimum with the molecule whole. So a lower structure is missed in a few per cent or more. In 25 cases, 1.3 to 2 times the area moved the energy by 0.02 eV on average (1%), and 0.19 at most. On ten metallic faces two more held layers moved CO's and O's energies by 0.06 eV on average (2%), and by 0.13 at most.", "notes": ["The pattern of O is borrowed from W(110)."], "adsorption_energy_eV": {"r²SCAN+rVV10": -1.6, "rev-vdW-DF2": -1.12, "vdW-DF2": -0.64}, "agreement": "The 3 functionals agree on the sign. They span 0.96 eV, or 60% of r²SCAN+rVV10's value.", "lower_product_from_another_start": {"about": "So in r²SCAN+rVV10 the whole adsorbate is at best metastable. The barrier to this wasn't calculated and may be high, and other products may lie lower.", "binding": "It is split into C5HF6O2 (bonded to the surface's Mo) and H (bonded to the surface's O). Within the adsorbate 1 O–H bond opened.", "energy_from_the_same_zero_eV": {"r²SCAN+rVV10": -2.09, "rev-vdW-DF2": -1.65, "vdW-DF2": -1.27}}, "log10_of_the_desorption_rate_per_s": {"about": "Only an estimate, which takes the binding energy for the barrier. Its prefactor of 1e16 per second is assumed, and could be off by two or three powers of ten. Each 0.1 eV of error in the energy is about another, and r²SCAN+rVV10 mostly binds too strongly, so the true rate is probably higher, and may lie outside the range. A reaction may come first.", "150 °C": {"r²SCAN+rVV10": -3, "range_over_the_functionals": [-3, 8]}, "300 °C": {"r²SCAN+rVV10": 2, "range_over_the_functionals": [2, 10]}}, "in_r²SCAN+rVV10": {"geometry": {"about": "A bond here is a distance within 0.4 Å of the sum of two covalent radii, or 0.3 Å with H.", "binding": "1 of its O is bonded to 3 Mo of the surface; 1 of its O is bonded to 2 Mo of the surface; 1 of its C is bonded to 1 Mo of the surface.", "bonds_to_the_surface": {"adsorbate O (which had bonds to 1 C) to surface Mo (which had 1 O among its neighbours)": {"ang": [2.13, 2.35], "bond_index_ICOBI": [0.33, 0.18]}, "adsorbate O (which had bonds to 1 C and 1 H) to surface Mo (which had 1 O among its neighbours)": {"ang": [2.21, 2.34], "bond_index_ICOBI": [0.24, 0.17]}, "adsorbate O (which had bonds to 1 C) to surface Mo (which had 2 O among its neighbours)": {"ang": [2.27], "bond_index_ICOBI": [0.21]}, "adsorbate C (which had bonds to 2 C and 1 O) to surface Mo (which had 2 O among its neighbours)": {"ang": [2.38], "bond_index_ICOBI": [0.45]}}, "height_of_its_lowest_O_over_the_outermost_O_ang": 0.39, "its_most_changed_bonds_free_and_adsorbed_ang": {"C–O": [[1.307, 1.455], [1.233, 1.362]], "C–C": [[1.363, 1.481], [1.428, 1.34], [1.541, 1.506], [1.518, 1.521]], "O–H": [[1.011, 0.982]]}, "largest_move_in_the_slab_but_for_H_ang": {"O": 0.25}, "shortest_distance_to_its_periodic_images_ang": 3.79}, "parts_of_the_energy_eV": {"straining_the_slab": 0.57, "straining_the_adsorbate": 4.01, "between_its_periodic_images_without_the_slab": 0.0, "joining_the_two_in_those_shapes": -6.18}, "rVV10's_term_within_the_whole_eV": -0.86, "bader_charges_e": {"net_on_the_adsorbate's_atoms": -1.11, "at_its_closest_bonds_before_and_after": {"adsorbate C (which had bonds to 2 C and 1 O)": [0.7, 0.26], "surface Mo (which had 2 O among its neighbours)": [0.62, 0.74], "adsorbate O (which had bonds to 1 C and 1 H)": [-1.16, -1.16], "adsorbate O (which had bonds to 1 C)": [-1.15, -1.22]}}, "dipole_of_the_free_adsorbate_debye": 0.79, "work_function_clean_and_covered_eV": [5.17, 5.06], "d_band_centre_of_the_clean_site_from_the_fermi_level_eV": {"Mo": -0.37}, "other_relaxed_structures": [{"binding": "1 of its O is bonded to 3 Mo of the surface; 1 of its O is bonded to 1 Mo of the surface; 1 of its C is bonded to 1 Mo of the surface.", "closest_bonds": ["adsorbate O (which had bonds to 1 C) to surface Mo (which had 1 O among its neighbours), 2.11 Å", "adsorbate O (which had bonds to 1 C and 1 H) to surface Mo (which had 1 O among its neighbours), 2.15 Å"], "energy_from_the_same_zero_eV": -1.57}, {"binding": "1 of its O is bonded to 3 Mo of the surface; 1 of its C is bonded to 1 O of the surface. It donates 1 hydrogen bond.", "closest_bonds": ["adsorbate O (which had bonds to 1 C) to surface Mo (which had 1 O among its neighbours), 2.17 Å", "adsorbate C (which had bonds to 2 C and 1 O) to surface O (which had bonds to 3 Mo), 1.45 Å"], "energy_from_the_same_zero_eV": -1.23}], "structure": {"about": "In Å, from the slab's nearest atom, with z along the outward normal.", "cell_ang": [[10.891, 0.0, 0.0], [-3.63, 10.268, 0.0], [0.0, 0.0, 29.0]], "adsorbate": ["O -1.25 0.91 1.46", "C -1.61 0.47 2.70", "C -1.61 -0.82 3.07", "C -0.98 -1.91 2.30", "O 0.31 -1.44 1.82", "C -0.69 -3.05 3.26", "F 0.12 -2.63 4.27", "F -0.02 -4.08 2.70", "F -1.81 -3.52 3.81", "C -1.98 1.60 3.63", "F -0.88 2.24 4.04", "F -2.75 2.52 3.02", "F -2.64 1.16 4.71", "H -2.05 -1.05 4.04", "H 0.98 -1.19 2.49"], "nearest_atoms_of_the_slab": ["Mo 0.00 0.00 0.00", "O 2.54 -1.62 1.09", "Mo 0.96 -2.46 -0.03", "Mo -2.67 0.02 -0.07", "Mo -0.97 2.66 -0.06", "Mo -1.73 -2.54 0.12", "O 1.51 0.94 1.11", "O -3.33 -1.60 1.06", "O -2.32 -4.26 1.11", "O -4.08 0.98 1.04", "Mo -0.83 -5.10 -0.02", "O -5.00 3.52 1.06", "O 0.51 3.49 1.08", "Mo -3.58 2.60 -0.07", "Mo 2.85 0.01 -0.09", "Mo 1.80 -5.08 -0.11", "O 3.19 -4.22 1.05", "Mo -1.74 1.30 -2.29", "Mo 1.91 2.54 -0.05"]}}, "as_the_other_functionals_relaxed_it": {"rev-vdW-DF2": {"lattice_longer_by_percent": 0.1, "bond_from_its_O_to_Mo_ang": 2.13}, "vdW-DF2": {"lattice_longer_by_percent": 2.7, "binding": "1 of its O is bonded to 2 Mo of the surface; 1 of its O is bonded to 1 Mo of the surface; 1 of its C is bonded to 1 Mo of the surface.", "bond_from_its_O_to_Mo_ang": 2.16}}, "orbital_levels_from_the_vacuum_eV": {"about": "An empty level within 1.2 eV of the vacuum is left out.", "r²SCAN+rVV10": {"free_adsorbate": {"highest_filled": -7.6, "lowest_empty": -3.84}}}, "runs_below": "They are those on the slab with its adsorbate, and any that ran out of memory. The references' had like inputs, and are left out with their warnings. The first steps were stopped after six on purpose, which the DFT code can call a failure.", "run_times": ["relaxations with a learned potential, and not DFT (87 atoms): 52 s on one shared H100.", "search for poses with the learned potential PET-MAD-S 1.6.0 and D3 (87 atoms): 1,022 s on 16 vCPUs (AMD EPYC).", "r²SCAN+rVV10 first steps from several poses in the DFT code, 4 runs (87 atoms): 901 to 1,736 s each on 8 vCPUs (AMD EPYC).", "r²SCAN+rVV10 relaxation, 5 runs (87 atoms): 177 to 923 s each on 8 vCPUs (AMD EPYC, Intel Xeon).", "r²SCAN+rVV10 single point, 4 runs (87 atoms): 251 to 422 s each on 16 vCPUs (AMD EPYC).", "run in the DFT code that needed more memory, 3 runs: 133 to 353 s each on 8 vCPUs (AMD EPYC).", "rev-vdW-DF2 relaxation, 2 runs (87 atoms): 406 to 412 s each on 8 vCPUs (AMD EPYC).", "rev-vdW-DF2 single point, 2 runs (87 atoms): 86 to 100 s each on 16 vCPUs (AMD EPYC).", "vdW-DF2 relaxation, 2 runs (87 atoms): 372 to 729 s each on 16 vCPUs (AMD EPYC).", "vdW-DF2 single point, 2 runs (87 atoms): 98 to 106 s each on 16 vCPUs (AMD EPYC)."]}